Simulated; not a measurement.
{"formula": "C4H12N2O9SU", "space_group": "C2/m", "property": "relaxed structure and formation energy", "method": {"name": "r²SCAN+rVV10", "program": "dft", "known_error": "On molecular and organic crystals with hydrogen in our tests, none with a Hubbard U, it put 14 formation energies 0.1 eV per atom below their measured enthalpies, and made volumes 5% too small, on average. Its competing phases and elements may have used any of our builds. Put on one zero, their energies agreed within 0.13 meV per atom in nine of ten, but about one magnetic run in fifty ended in another state."}, "notes": ["A learned potential took the relaxation's first steps, and DFT finished it. No distortion of lower symmetry was looked for, except any that an order of spins or orbitals brings, so the crystal may be unstable against one.", "The values with spin–orbit coupling rest on a further run, with no atom moved. All the others leave it out. With Pa to Cm we haven't tested the coupling's effect on the formation energy against measurement, and it can differ much between functionals and between programs.", "The hull is built from a list of measured and predicted phases of these elements, in the same method. Most of those were relaxed by a learned potential and then loosely by DFT, which in a few left the potential's cell as it was.", "In our tests the cohesive energies of Th to Cm missed by up to 1 eV per atom.", "The formation energy leaves out zero-point energy, which matters with so much hydrogen.", "An organic compound can lie far above the hull and still keep, since its bonds change only over high barriers.", "The groups are judged by their atoms' distances, and leave out bonds to metals.", "A label such as N1 counts that element's sites, in the structure's order.", "Our list of phases has no other structure of this formula, so none was compared.", "Uranium has no stable isotope, so this crystal is radioactive.", "The gap in r²SCAN+rVV10 is typically 20 to 30% too narrow, by our tests.", "With spin–orbit coupling a gap in r²SCAN+rVV10 is usually too narrow, so it needn't be nearer the real one than the gap without."], "structure": {"cell": {"a": 20.684, "b": 6.938, "c": 8.227, "beta": 96.12}, "sites": [["N", "4i", 0.0089, 0, 0.1945], ["N", "4i", 0.376, 0, 0.1666], ["H", "4i", 0.3781, 0, 0.9119], ["H", "4i", 0.3968, 0, 0.4234], ["H", "8j", 0.0466, 0.3712, 0.6853], ["H", "8j", 0.0574, 0.3705, 0.9757], ["H", "8j", 0.1356, 0.1973, 0.8336], ["H", "8j", 0.1927, 0.3289, 0.7288], ["H", "8j", 0.1997, 0.3289, 0.947], ["U", "4i", 0.1424, 0, 0.3557], ["C", "4i", 0.4129, 0, 0.0205], ["C", "4i", 0.4235, 0, 0.3168], ["C", "8j", 0.1662, 0.3246, 0.8359], ["O", "4i", 0.0456, 0, 0.8767], ["O", "4i", 0.1093, 0, 0.546], ["O", "4i", 0.1726, 0, 0.1623], ["O", "4i", 0.2486, 0, 0.4825], ["O", "4i", 0.2641, 0, 0.7809], ["O", "8j", 0.0395, 0.1553, 0.2337], ["O", "8j", 0.1613, 0.3295, 0.3792], ["S", "4i", 0.2956, 0, 0.6333]], "relaxed_in": "r²SCAN+rVV10", "before_relaxation": {"source": "a measured one from the Crystallography Open Database", "space_group": "C2/m", "cell": {"a": 21.106, "b": 6.935, "c": 8.428, "beta": 97.55}, "sites": [["N", "4i", 0.0118, 0, 0.1994], ["N", "4i", 0.3761, 0, 0.1586], ["H", "4i", 0.3847, 0, 0.9184], ["H", "4i", 0.3988, 0, 0.4037], ["H", "8j", 0.0499, 0.3678, 0.6885], ["H", "8j", 0.0582, 0.3678, 0.9732], ["H", "8j", 0.1396, 0.2057, 0.8451], ["H", "8j", 0.1906, 0.3257, 0.7535], ["H", "8j", 0.1971, 0.3273, 0.9487], ["U", "4i", 0.1447, 0, 0.3583], ["C", "4i", 0.4147, 0, 0.0227], ["C", "4i", 0.4221, 0, 0.3081], ["C", "8j", 0.1662, 0.3249, 0.8476], ["O", "4i", 0.0425, 0, 0.8688], ["O", "4i", 0.1155, 0, 0.545], ["O", "4i", 0.1712, 0, 0.1685], ["O", "4i", 0.2506, 0, 0.474], ["O", "4i", 0.2647, 0, 0.7643], ["O", "8j", 0.0428, 0.1557, 0.2384], ["O", "8j", 0.1612, 0.3295, 0.3829], ["S", "4i", 0.2967, 0, 0.6245]]}}, "values": {"formation_energy_eV_per_atom": -0.869, "energy_above_hull_meV_per_atom": 292, "cohesive_energy_eV_per_atom": 4.43, "band_gap_eV": 2.74, "gap_is_direct": true, "least_direct_gap_eV": 2.74, "density_g_per_cm3": 2.84, "volume_Å3_per_atom": 10.12, "magnetic_order": "none", "formation_energy_with_spin_orbit_eV_per_atom": -0.872, "band_gap_with_spin_orbit_eV": 2.35, "least_direct_gap_with_spin_orbit_eV": 2.35, "covalent_groups_of_non_metals_per_formula_unit": {"NO3": 1, "C4H12N": 1, "SO4": 1}, "dimensions_of_bonding": 1, "is_polar": false, "nearest_neighbours_Å": {"H–C": 1.09, "N–O": 1.21, "O–S": 1.44, "N–C": 1.49, "U–O": 1.77}, "neighbours": {"N1": "3 O (1 at 1.21 and 2 at 1.27 Å)", "N2": "4 C (2 at 1.49 and 2 at 1.50 Å)", "H1, H2, H3, H4, H5, H6 and H7": "1 C at 1.09 Å", "U": "7 O (2 at 1.77 and 5 at 2.32 to 2.50 Å, the nearest two 178° apart) [distorted UO₇ pentagonal bipyramid]", "C1, C2 and C3": "3 H at 1.09 Å and 1 N at 1.49 to 1.50 Å", "O1": "1 N at 1.21 Å", "O2 and O3": "1 U at 1.77 Å", "O4 and O7": "1 S at 1.49 Å and 1 U at 2.32 to 2.33 Å", "O5": "1 S at 1.44 Å", "O6": "1 N at 1.27 Å and 1 U at 2.50 Å", "S": "4 O (1 at 1.44 and 3 at 1.49 Å)"}, "lowest_mixture_of_other_formulas": [{"formula": "NH4HCO3", "space_group": "Pccn", "share_of_atoms": 0.345, "formation_energy_eV_per_atom": -0.965, "structure_is_from": "the Materials Project"}, {"formula": "(NH4)2SO4", "space_group": "Pna2_1", "share_of_atoms": 0.259, "formation_energy_eV_per_atom": -0.92, "structure_is_from": "the Materials Project"}, {"formula": "H2O", "space_group": "R-3", "share_of_atoms": 0.155, "formation_energy_eV_per_atom": -1.067, "structure_is_from": "the Materials Project"}, {"formula": "U2O5", "space_group": "C2/c", "share_of_atoms": 0.121, "formation_energy_eV_per_atom": -3.517, "structure_is_by_analogy": true}, {"formula": "C", "share_of_atoms": 0.103}, {"formula": "S", "share_of_atoms": 0.017}], "energy_above_that_mixture_meV_per_atom": 292}, "measured": ["Measured at 150 K: a = 21.106 Å, b = 6.935 Å, c = 8.428 Å and β = 97.55° (Doran et al., Acta Crystallographica E, 2003; COD 2202093). The relaxed volume is 4.0% smaller. In the measured cell, the relaxed fractional coordinates put every atom but H within 0.15 Å of its measured place, and every H within 0.22 Å. A measured place of H is often rough, above all where it was found with X-rays, which hardly see H and put it too near the atom that it is bonded to."], "notes_on_the_results": {"notes": ["Through its 3 O, N1 shares an edge with 1 U. Through its 7 O, U shares an edge with 1 N, and corners with 3 S. Through its 4 O, S shares corners with 3 U. That count leaves out C.", "The strongest bonds, judged by their lengths, form chains and separate C₄H₁₂N groups, and the shortest contact between those is H–O at 2.37 Å. Between atoms other than H it is N–O at 2.80 Å.", "The formation energy is relative to N₂ molecules, H₂ molecules, α-U, graphite, O₂ molecules and orthorhombic S₈.", "The relaxed crystal is itself among the listed phases, one from the Materials Project, and the Materials Project or the COD lists a sample in its space group.", "No moments survive from a start with parallel spins.", "The band gap is direct, at a point near k = (1, 0.2, 0). The conduction bands are as low at Γ, to within 0.01 eV. Here k is in the reciprocal axes of the conventional cell."]}, "run_times": {"relaxation_and_ground_state": ["The learned potential PET-OMat, first guess at the structure, which DFT may not use (58 atoms): 40 s on 4 vCPUs (AMD EPYC).", "r²SCAN+rVV10 single point, 2 runs (58 atoms): 16 s (15 k-points) and 32 s (16 k-points, spin-polarised) on 16 vCPUs (Intel Xeon).", "r²SCAN+rVV10 relaxation, 3 runs (58 atoms): from 79 s (25 k-points, 2 steps) to 5.0 min (16 k-points, 19 steps) on 16 vCPUs (Intel Xeon), summing to 7.9 min.", "r²SCAN+rVV10 single point with band energies, 2 runs (58 atoms, 25 k-points): 24 s (bands at 52 k-points) and 57 s (bands at 48 k-points) on 16 vCPUs (Intel Xeon).", "r²SCAN+rVV10+SOC single point with band energies, 2 runs (58 atoms, 15 k-points): 54 s (bands at 12 k-points) and 67 s (with a search for the band edges over many further k-points) on 16 vCPUs (Intel Xeon).", "Together these used 3.3 vCPU-hours."]}}